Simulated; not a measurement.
{"title": "The resistivity that Ru2Si's own point defects add", "method": "Plane-wave PAW DFT, at 570 eV with a Fermi–Dirac smearing of 0.1 eV. In a small cell of 72 sites, r²SCAN relaxed each defect from one or more shaken starts with no symmetry, and the lowest end was searched for lower electronic and magnetic states in each functional but LAK, which is run without spin, and only where r²SCAN finds no moment. A moment that gains under 0.01 eV is dropped. That form, and up to two within 0.2 eV of it, were then relaxed with their symmetry held in a large cell of 192 sites at the crystal's own lattice, which chose between them. The resistivity is that of a lone defect in the infinite metal, to all orders in the large cell's self-consistent potential (on 3×3×3 k-points), and is averaged over its equivalent sites and orientations. One at.% is one defect for each 100 of the crystal's atoms. For each self-interstitial (Ru and Si), one further start was the lowest form of our separate search, in which a learned potential proposed forms and DFT relaxed them. Its end was ranked in the large cell too, and is taken if it's lower by about 0.02 eV or more. PBEsol, RPBE and LAK take the same structure, scaled to their own volume of the crystal. It's the cold, dilute limit, with no phonons, clusters or Kondo effect, and with no spin–orbit coupling unless that is named.", "our tests": "In our r²SCAN tests on about ten symmetric defects in six good metals, a denser mesh or a smearing of 0.04 eV changed the resistivity by at most 2%, and a cell of half the size by at most 4% (or 5% for one very weak scatterer). On 28 impurities' places, about twice as many fresh starts of the same kinds found nothing lower by more than about 0.01 eV, but other kinds of start often did. The functionals' spread is no bound on the error.", "lab check": "This method passed its lab check on elemental metals. The main method differed from the measured residual resistivities of 67 solutes and vacancies, in 12 elemental metals, by 30% on average, where our limit for passing is 35%. The 6 vacancies were off by a factor of 1.6 on average (5 too high), and the 12 solutes in cobalt by a factor of 1.6 on average (11 too low). The worst was a magnetic solute, too low by a factor of 4.9 in r²SCAN, but within a quarter in three other functionals. The main method differed from 6 less certain values, among them Ru's only two, by a factor of 2.3 on average. We found no measurement for Rh, Ir or a compound.", "host": {"formula": "Ru2Si", "structure": "space group Pnma", "space group": "Pnma (62)", "a, b and c in r²SCAN, Å": [5.267, 4.006, 7.392]}, "defects": [{"defect": "Si begun between the sites, with a host atom displaced", "the added resistivity in the dilute limit, in µΩ·cm per at.%, as a mean over directions": {"r²SCAN": 80.4, "PBEsol": 79.3, "RPBE": 80.5, "LAK": 83.1}, "the methods' range, as % of their mean": 5, "that resistivity along each axis, in r²SCAN": {"a": 104.0, "b": 47.4, "c": 89.5}, "that resistivity from the small cell, in r²SCAN": {"relaxed": 87.0}, "the relaxed defect, in r²SCAN": {"nearest atoms' distances from it, Å (and those of their sites in the perfect crystal)": ["1 Ru at 2.16 (0.94)", "1 Ru at 2.20 (1.91)", "2 Ru at 2.34 (2.29)", "1 Ru at 2.50 (2.56)", "1 Si at 2.53 (2.47)", "1 Ru at 2.64 (2.76)"], "largest move of a host atom, Å": 1.24, "swelling of the crystal at a fixed number of sites, Å³, from the stress": 18.2, "Bader charge, e": 1.49, "host atoms' median Bader charges, e": {"Si": 0.76}}, "search": {"starts": 5, "of which ended in this form": 2, "next lowest ends, in r²SCAN": [{"eV higher, in the small cell": 0.72, "nearest atoms": {"Ru": 5, "Si": 2}, "shortest distance, Å": 2.17}]}, "doubts": ["Some of these results are doubtful; see the notes after them."], "notes_on_the_results": {"doubts": ["A host atom has moved 1.24 Å from its site, so the name says only how the defect began, and the method is less reliable for it.", "Even the large cell's outer half moves by 0.03 Å (rms), where under 0.01 is usual, so the defect's resistivity and energy may depend on the cell."]}}, {"defect": "Ru as an extra atom that has pushed Si off its site", "the added resistivity in the dilute limit, in µΩ·cm per at.%, as a mean over directions": {"r²SCAN": 112.0, "PBEsol": 110.0, "RPBE": 112.0, "LAK": 117.0}, "the methods' range, as % of their mean": 6, "that resistivity along each axis, in r²SCAN": {"a": 147.0, "b": 65.5, "c": 124.0}, "that resistivity from the small cell, in r²SCAN": {"relaxed": 119.0}, "the relaxed defect, in r²SCAN": {"nearest atoms' distances from it, Å (and those of their sites in the perfect crystal)": ["1 Si at 2.44 (0.16)", "1 Ru at 2.46 (2.37)", "2 Ru at 2.54 (2.46)", "2 Ru at 2.57 (2.48)", "2 Ru at 2.66 (2.76)", "1 Ru at 2.70 (2.39)", "1 Ru at 2.70 (2.65)", "1 Ru at 2.80 (2.93)"], "largest move of a host atom, Å": 2.4, "swelling of the crystal at a fixed number of sites, Å³, from the stress": 20.9, "Bader charge, e": 0.01, "host atoms' median Bader charges, e": {"Si": 0.76}}, "search": {"starts": 5, "of which ended in this form": 1, "next lowest ends, in r²SCAN": [{"eV higher, in the large cell": 0.81, "nearest atoms": {"Si": 3, "Ru": 3}, "shortest distance, Å": 2.2}, {"eV higher, in the large cell": 0.9, "nearest atoms": {"Si": 3, "Ru": 3}, "shortest distance, Å": 2.24}, {"eV higher, in the large cell": 0.9, "nearest atoms": {"Si": 4, "Ru": 5}, "shortest distance, Å": 2.3}]}, "doubts": ["Some of these results are doubtful; see the notes after them."], "notes_on_the_results": {"doubts": ["A host atom has moved 2.40 Å from its site, so the method is less reliable for it.", "Even the large cell's outer half moves by 0.05 Å (rms), where under 0.01 is usual, so the defect's resistivity and energy may depend on the cell."]}}, {"defect": "a vacancy on the Si site", "the added resistivity in the dilute limit, in µΩ·cm per at.%, as a mean over directions": {"r²SCAN": 36.0, "PBEsol": 34.0, "RPBE": 35.1, "LAK": 38.6}, "the methods' range, as % of their mean": 13, "that resistivity along each axis, in r²SCAN": {"a": 43.6, "b": 21.5, "c": 42.8}, "that resistivity from the small cell, in r²SCAN": {"relaxed": 35.6, "with the host's atoms left on their sites": 28.3}, "the relaxed defect, in r²SCAN": {"nearest atoms' distances from the empty site, Å (and those of their sites in the perfect crystal)": ["2 Ru at 2.29 (2.44)", "1 Ru at 2.39 (2.47)", "1 Ru at 2.40 (2.49)", "2 Ru at 2.41 (2.45)", "1 Ru at 2.46 (2.49)", "1 Ru at 2.85 (2.82)"], "largest move of a host atom, Å": 0.15, "swelling of the crystal at a fixed number of sites, Å³, from the stress": -5.7}, "search": {"starts": 1}, "doubts": ["Some of these results are doubtful; see the notes after them."], "notes_on_the_results": {"doubts": ["These values are the plain vacancy's, which is metastable. "]}}, {"defect": "a vacancy on the Ru site 4c (number 1)", "the added resistivity in the dilute limit, in µΩ·cm per at.%, as a mean over directions": {"r²SCAN": 33.9, "PBEsol": 32.6, "RPBE": 33.5, "LAK": 35.8}, "the methods' range, as % of their mean": 9, "that resistivity along each axis, in r²SCAN": {"a": 44.3, "b": 21.0, "c": 36.5}, "that resistivity from the small cell, in r²SCAN": {"relaxed": 34.0, "with the host's atoms left on their sites": 35.1}, "the relaxed defect, in r²SCAN": {"nearest atoms' distances from the empty site, Å (and those of their sites in the perfect crystal)": ["2 Si at 2.42 (2.45)", "1 Si at 2.52 (2.49)", "1 Ru at 2.62 (2.69)", "1 Ru at 2.64 (2.69)", "2 Ru at 2.75 (2.76)", "1 Ru at 2.76 (2.75)", "1 Ru at 2.78 (2.73)", "2 Ru at 2.80 (2.83)", "2 Si at 2.90 (2.87)"], "largest move of a host atom, Å": 0.08, "swelling of the crystal at a fixed number of sites, Å³, from the stress": -3.5}, "search": {"starts": 1}}, {"defect": "a vacancy on the Ru site 4c (number 2)", "the added resistivity in the dilute limit, in µΩ·cm per at.%, as a mean over directions": {"r²SCAN": 47.3, "PBEsol": 46.4, "RPBE": 47.0, "LAK": 48.5}, "the methods' range, as % of their mean": 4, "that resistivity along each axis, in r²SCAN": {"a": 65.0, "b": 27.5, "c": 49.3}, "that resistivity from the small cell, in r²SCAN": {"relaxed": 46.5, "with the host's atoms left on their sites": 38.4}, "the relaxed defect, in r²SCAN": {"nearest atoms' distances from the empty site, Å (and those of their sites in the perfect crystal)": ["1 Si at 2.28 (2.47)", "2 Si at 2.33 (2.44)", "1 Si at 2.39 (2.49)", "1 Ru at 2.60 (2.75)", "1 Ru at 2.68 (2.73)", "2 Ru at 2.68 (2.76)", "2 Ru at 2.74 (2.83)"], "largest move of a host atom, Å": 0.2, "swelling of the crystal at a fixed number of sites, Å³, from the stress": -4.7}, "search": {"starts": 1}}, {"defect": "Si on the Ru site 4c (number 1)", "the added resistivity in the dilute limit, in µΩ·cm per at.%, as a mean over directions": {"r²SCAN": 52.2, "PBEsol": 50.5, "RPBE": 51.8, "LAK": 54.7}, "the methods' range, as % of their mean": 8, "that resistivity along each axis, in r²SCAN": {"a": 68.8, "b": 31.8, "c": 55.9}, "that resistivity from the small cell, in r²SCAN": {"relaxed": 48.6, "with the host's atoms left on their sites": 37.6}, "the relaxed defect, in r²SCAN": {"nearest atoms' distances from it, Å (and those of their sites in the perfect crystal)": ["2 Ru at 2.50 (2.66)", "1 Ru at 2.54 (2.50)", "1 Ru at 2.58 (2.59)", "1 Ru at 2.69 (2.72)", "2 Si at 2.69 (2.57)", "2 Ru at 2.71 (2.89)", "1 Si at 2.75 (2.68)", "1 Ru at 2.84 (2.96)", "2 Si at 2.88 (2.73)", "1 Si at 3.11 (3.14)"], "largest move of a host atom, Å": 0.2, "distance from the site's middle, Å": 0.23, "swelling of the crystal at a fixed number of sites, Å³, from the stress": -0.3, "Bader charge, e": 0.5, "host atoms' median Bader charges, e": {"Si": 0.75}}, "search": {"starts": 1}}, {"defect": "Si on the Ru site 4c (number 2)", "the added resistivity in the dilute limit, in µΩ·cm per at.%, as a mean over directions": {"r²SCAN": 58.1, "PBEsol": 57.1, "RPBE": 58.0, "LAK": 59.6}, "the methods' range, as % of their mean": 4, "that resistivity along each axis, in r²SCAN": {"a": 81.5, "b": 31.7, "c": 61.3}, "that resistivity from the small cell, in r²SCAN": {"relaxed": 58.2, "with the host's atoms left on their sites": 54.7}, "the relaxed defect, in r²SCAN": {"nearest atoms' distances from it, Å (and those of their sites in the perfect crystal)": ["1 Si at 2.51 (2.22)", "1 Ru at 2.57 (2.87)", "2 Si at 2.58 (2.49)", "1 Ru at 2.62 (2.60)", "2 Ru at 2.63 (2.66)", "2 Ru at 2.65 (2.73)", "1 Si at 2.65 (2.60)", "2 Ru at 2.91 (3.02)"], "largest move of a host atom, Å": 0.36, "distance from the site's middle, Å": 0.26, "swelling of the crystal at a fixed number of sites, Å³, from the stress": 0.9, "Bader charge, e": 0.27, "host atoms' median Bader charges, e": {"Si": 0.75}}, "search": {"starts": 1}}, {"defect": "Ru on the Si site", "the added resistivity in the dilute limit, in µΩ·cm per at.%, as a mean over directions": {"r²SCAN": 43.1, "PBEsol": 42.2, "RPBE": 42.9, "LAK": 44.6}, "the methods' range, as % of their mean": 6, "that resistivity along each axis, in r²SCAN": {"a": 50.9, "b": 29.3, "c": 49.1}, "that resistivity from the small cell, in r²SCAN": {"relaxed": 43.5, "with the host's atoms left on their sites": 38.3}, "the relaxed defect, in r²SCAN": {"nearest atoms' distances from it, Å (and those of their sites in the perfect crystal)": ["1 Ru at 2.47 (2.40)", "1 Ru at 2.48 (2.40)", "2 Ru at 2.51 (2.47)", "2 Ru at 2.54 (2.45)", "1 Ru at 2.63 (2.62)", "2 Ru at 2.64 (2.78)", "1 Ru at 2.87 (2.91)"], "largest move of a host atom, Å": 0.14, "distance from the site's middle, Å": 0.13, "swelling of the crystal at a fixed number of sites, Å³, from the stress": 3.1, "Bader charge, e": 0.07, "host atoms' median Bader charges, e": {"Si": 0.75}}, "search": {"starts": 1}}], "off its composition": {"about": "The host's chemical potentials are those of dilute vacancies and antisites (and of any self-interstitials that were calculated) at a low temperature. An excess is held by the commonest of them, as long as that has under 2% of its sites at 400 °C. Near that limit, or near a switch, several defects share it. In our tests the given value was then up to 45% off at that limit, and up to severalfold or more at a switch. No second phase is allowed for, so a real compound may not get that far off its composition.", "energies of formation at the exact composition, eV": {"Si begun between the sites, with a host atom displaced": {"r²SCAN": 3.09, "PBEsol": 3.27, "RPBE": 2.91}, "Ru as an extra atom that has pushed Si off its site": {"r²SCAN": 3.62, "PBEsol": 3.75, "RPBE": 3.37}, "a vacancy on the Si site": {"r²SCAN": 2.82, "PBEsol": 2.93, "RPBE": 2.62}, "a vacancy on the Ru site 4c (number 1)": {"r²SCAN": 1.68, "PBEsol": 1.86, "RPBE": 1.57}, "a vacancy on the Ru site 4c (number 2)": {"r²SCAN": 1.48, "PBEsol": 1.64, "RPBE": 1.38}, "Si on the Ru site 4c (number 1)": {"r²SCAN": 1.04, "PBEsol": 1.02, "RPBE": 0.98}, "Si on the Ru site 4c (number 2)": {"r²SCAN": 1.23, "PBEsol": 1.28, "RPBE": 1.17}, "Ru on the Si site": {"r²SCAN": 1.04, "PBEsol": 1.02, "RPBE": 0.98}}, "an excess of Ru": {"is held by": {"r²SCAN": "Ru on the Si site", "PBEsol": "Ru on the Si site", "RPBE": "Ru on the Si site"}, "added resistivity in the dilute limit, µΩ·cm for each at.% more Ru": {"r²SCAN": 43.1, "PBEsol": 42.2, "RPBE": 42.9}}, "an excess of Si": {"is held by": {"r²SCAN": "Si on the Ru site 4c (number 1)", "PBEsol": "Si on the Ru site 4c (number 1)", "RPBE": "Si on the Ru site 4c (number 1)"}, "added resistivity in the dilute limit, µΩ·cm for each at.% more Si": {"r²SCAN": 52.2, "PBEsol": 50.5, "RPBE": 51.8}}}, "series": ["The resistivity of compounds for wiring that are off their composition", "The resistivity of self-interstitials in conductors for wiring", "The resistivity of vacancies in conductors for wiring", "The resistivity of antisites in conductors for wiring"], "structures, in r²SCAN": {"crystal": {"primitive vectors, Å": [[0.0, -4.0064, 0.0], [-5.2671, 0.0, 0.0], [0.0, 0.0, -7.3918]], "atoms, Å": ["Si -1.0578 -3.0048 -4.4179", "Si -4.2093 -1.0016 -2.9739", "Si -3.6914 -3.0048 -6.6698", "Si -1.5757 -1.0016 -0.722", "Ru -5.1935 -1.0016 -5.2637", "Ru -0.0736 -3.0048 -2.128", "Ru -2.56 -1.0016 -5.8239", "Ru -2.7072 -3.0048 -1.5679", "Ru -3.512 -3.0048 -4.1815", "Ru -1.7552 -1.0016 -3.2103", "Ru -0.8784 -3.0048 -6.9062", "Ru -4.3887 -1.0016 -0.4856"], "supercell, in primitive vectors": [[0, 0, 2], [2, 2, 1], [-2, 2, -1]]}, "Si begun between the sites, with a host atom displaced": {"place in the crystal, Å": [-0.024, -1.002, -6.195], "nearest atoms, from there": ["Si 0 0 0", "Ru -0.044 0 2.159", "Ru 1.075 0 -1.92", "Ru -0.828 -2.053 -0.769", "Ru -0.828 2.053 -0.769", "Ru -2.451 0 0.47", "Si -1.598 0 -1.955", "Ru 2.606 0 0.445", "Si 1.677 -2.064 -0.508", "Si 1.677 2.064 -0.508", "Si -1.166 -2.073 1.753", "Si -1.166 2.073 1.753", "Ru 1.852 -2.013 2.038", "Ru 1.852 2.013 2.038", "Ru -0.034 -2.033 -3.38", "Ru -0.034 2.033 -3.38", "Ru -2.149 0 3.332", "Si 1.614 0 3.636", "Ru 0.119 -3.988 0.938", "Ru 0.119 3.988 0.938", "Si 3.666 0 -1.875", "Si -3.625 -1.98 -0.464", "Si -3.625 1.98 -0.464", "Ru 2.599 -2.063 -2.795", "Ru 2.599 2.063 -2.795", "Ru -2.675 -2.019 -2.785", "Ru -2.675 2.019 -2.785"]}, "Ru as an extra atom that has pushed Si off its site": {"place in the crystal, Å": [-9.055, -7.011, -13.931], "nearest atoms, from there": ["Ru 0 0 0", "Si -1.478 0 -1.936", "Ru 0.323 0 2.438", "Ru 1.242 -2.081 0.774", "Ru 1.242 2.081 0.774", "Ru -0.591 -2.136 -1.305", "Ru -0.591 2.136 -1.305", "Ru -1.336 -1.919 1.273", "Ru -1.336 1.919 1.273", "Ru 0.961 0 -2.521", "Ru -2.698 0 -0.082", "Ru 2.782 0 -0.348", "Si 2.121 -1.965 -1.561", "Si 2.121 1.965 -1.561", "Si -2.466 0 2.312", "Si 2.758 0 2.154", "Si -3.135 -2.088 -1.56", "Si -3.135 2.088 -1.56", "Si 0.126 4.086 -0.093", "Si 0.126 -4.086 -0.093", "Si -0.385 -2.02 3.609", "Si -0.385 2.02 3.609", "Ru -1.436 0 -4.114", "Si -0.291 -2.08 -3.834", "Si -0.291 2.08 -3.834", "Ru 2.057 -2.008 3.381", "Ru 2.057 2.008 3.381"]}, "a vacancy on the Si site": {"place in the crystal, Å": [-1.058, -3.005, -4.418], "nearest atoms, from there": ["Ru -0.636 -1.896 1.12", "Ru -0.636 1.896 1.12", "Ru -2.38 0 0.255", "Ru 0.127 0 -2.401", "Ru 1.101 -1.982 -0.824", "Ru 1.101 1.982 -0.824", "Ru 0.935 0 2.279", "Ru 2.837 0 0.252", "Ru -1.492 -2.008 -1.414", "Ru -1.492 2.008 -1.414", "Si 2.088 -1.976 1.429", "Si 2.088 1.976 1.429", "Ru -1.657 0 2.852", "Si 2.552 0 -2.19", "Si -2.618 0 -2.222", "Si -3.127 -2.004 1.45", "Si -3.127 2.004 1.45", "Si -0.017 -4.012 0.001", "Si -0.017 4.012 0.001", "Si -0.518 -1.995 3.681", "Si -0.518 1.995 3.681", "Si -0.499 -1.989 -3.706", "Si -0.499 1.989 -3.706", "Ru 1.938 -2.001 -3.461", "Ru 1.938 2.001 -3.461", "Ru 3.759 -1.997 -1.405", "Ru 3.759 1.997 -1.405"]}, "a vacancy on the Ru site 4c (number 1)": {"place in the crystal, Å": [-5.194, -1.002, -5.264], "nearest atoms, from there": ["Si -1.157 1.958 0.814", "Si -1.157 -1.958 0.814", "Si 1.009 0 2.314", "Ru -2.568 0 -0.508", "Ru 2.583 0 -0.533", "Ru -0.932 2.014 -1.623", "Ru -0.932 -2.014 -1.623", "Ru -1.846 0 2.058", "Ru 0.826 0 -2.652", "Ru 1.668 -1.991 1.054", "Ru 1.668 1.991 1.054", "Si 1.516 -2.006 -1.439", "Si 1.516 2.006 -1.439", "Si -1.623 0 -2.805", "Ru -0.15 1.978 3.097", "Ru -0.15 -1.978 3.097", "Ru 0.001 -4.004 -0.006", "Ru 0.001 4.004 -0.006", "Ru 3.445 0 2.061", "Ru -3.601 2.01 1.087", "Ru -3.601 -2.01 1.087", "Si -3.741 1.994 -1.401", "Si -3.741 -1.994 -1.401", "Si 3.591 0 -2.839", "Si 4.145 -2.003 0.853", "Si 4.145 2.003 0.853"]}, "a vacancy on the Ru site 4c (number 2)": {"place in the crystal, Å": [-3.512, -3.005, -4.181], "nearest atoms, from there": ["Si 2.265 0 -0.287", "Si -0.55 -1.925 1.189", "Si -0.55 1.925 1.189", "Si -0.211 0 -2.38", "Ru -1.807 0 1.87", "Ru 0.961 -1.938 -1.581", "Ru 0.961 1.938 -1.581", "Ru 0.805 0 2.561", "Ru -1.68 -1.913 -1.007", "Ru -1.68 1.913 -1.007", "Ru 1.836 -2.023 0.992", "Ru 1.836 2.023 0.992", "Si -3.004 0 -0.291", "Ru -2.636 0 -2.744", "Ru 2.652 0 -2.732", "Ru 0.019 -3.975 -0.004", "Ru 0.019 3.975 -0.004", "Ru 3.449 0 2.004", "Ru -3.589 2.012 0.979", "Ru -3.589 -2.012 0.979", "Ru 3.602 -1.979 -1.076", "Ru 3.602 1.979 -1.076", "Ru -0.863 -1.989 -3.657", "Ru -0.863 1.989 -3.657", "Ru -0.87 -1.984 3.663", "Ru -0.87 1.984 3.663"]}, "Si on the Ru site 4c (number 1)": {"place in the crystal, Å": [-5.194, -1.002, -5.264], "nearest atoms, from there": ["Si 0.066 0 -0.224", "Si 0.954 0 2.383", "Si -1.186 2.099 0.898", "Si -1.186 -2.099 0.898", "Ru -0.818 1.964 -1.502", "Ru -0.818 -1.964 -1.502", "Ru -1.732 0 1.979", "Ru 1.531 -1.934 0.99", "Ru 1.531 1.934 0.99", "Ru -2.6 0 -0.568", "Ru 2.615 0 -0.607", "Ru 0.828 0 -2.651", "Si 1.63 -2.049 -1.51", "Si 1.63 2.049 -1.51", "Si -1.622 0 -2.831", "Ru -0.176 2.018 3.148", "Ru -0.176 -2.018 3.148", "Ru 3.372 0 2.014", "Ru 0.004 -4.08 0", "Ru 0.004 4.08 0", "Ru -3.599 1.999 1.079", "Ru -3.599 -1.999 1.079", "Si -3.79 2 -1.4", "Si -3.79 -2 -1.4", "Si 4.05 -1.998 0.816", "Si 4.05 1.998 0.816", "Si 3.64 0 -2.892"]}, "Si on the Ru site 4c (number 2)": {"place in the crystal, Å": [-3.512, -3.005, -4.181], "nearest atoms, from there": ["Si 0.254 0 0.074", "Ru -1.719 0 1.715", "Si -0.627 -2.11 1.278", "Si -0.627 2.11 1.278", "Si -0.181 0 -2.543", "Ru 0.941 -1.921 -1.621", "Ru 0.941 1.921 -1.621", "Ru -1.677 -1.9 -0.984", "Ru -1.677 1.9 -0.984", "Si 2.74 0 -0.235", "Ru 0.816 0 2.629", "Ru 1.785 -1.954 0.956", "Ru 1.785 1.954 0.956", "Si -3.061 0 -0.34", "Ru -2.623 0 -2.751", "Ru 2.645 0 -2.739", "Ru -0.007 -4.002 -0.022", "Ru -0.007 4.002 -0.022", "Ru 3.466 0 2.084", "Ru -3.582 2.016 0.985", "Ru -3.582 -2.016 0.985", "Ru -0.909 -1.976 3.667", "Ru -0.909 1.976 3.667", "Ru -0.882 -2.003 -3.679", "Ru -0.882 2.003 -3.679", "Ru 3.61 -2.035 -1.103", "Ru 3.61 2.035 -1.103"]}, "Ru on the Si site": {"place in the crystal, Å": [-1.058, -3.005, -4.418], "nearest atoms, from there": ["Ru -0.077 0 -0.101", "Ru -0.693 -2.053 1.199", "Ru -0.693 2.053 1.199", "Ru 0.94 0 2.32", "Ru 1.163 -2.074 -0.885", "Ru 1.163 2.074 -0.885", "Ru -2.529 0 0.279", "Ru 0.232 0 -2.549", "Ru -1.43 -1.895 -1.345", "Ru -1.43 1.895 -1.345", "Ru 2.769 0 0.233", "Si 2.075 -1.981 1.43", "Si 2.075 1.981 1.43", "Ru -1.681 0 2.886", "Si -2.648 0 -2.247", "Si 2.667 0 -2.257", "Si -3.176 -2.026 1.464", "Si -3.176 2.026 1.464", "Si 0.013 -4.049 -0.001", "Si 0.013 4.049 -0.001", "Si -0.542 -2.005 3.704", "Si -0.542 2.005 3.704", "Si -0.496 -2.007 -3.713", "Si -0.496 2.007 -3.713", "Ru 1.965 -2.011 -3.494", "Ru 1.965 2.011 -3.494"]}}, "run_times": ["r²SCAN relaxation of the perfect crystal (12 atoms): 53 s on 8 vCPUs (AMD EPYC).", "r²SCAN relaxations from several starts, without symmetry, in the DFT code, 10 runs (71 to 73 atoms): 439 to 3,092 s each on 16 vCPUs (AMD EPYC, Intel Xeon).", "r²SCAN relaxation, in which at least one calculation stopped for want of memory, 5 runs: 1,089 to 1,409 s each on 16 vCPUs (AMD EPYC).", "r²SCAN relaxation, 2 runs (193 atoms): 37 to 40 s each on one H100.", "r²SCAN relaxation, 7 runs (191 to 193 atoms): 483 to 765 s each on 16 vCPUs (AMD EPYC).", "r²SCAN search for lower electronic states in the DFT code, 8 runs (71 to 73 atoms): 993 to 1,948 s each on 16 vCPUs (AMD EPYC, Intel Xeon).", "PBEsol stresses of the perfect crystal, for its volume, in the DFT code (12 atoms): 91 s on 8 vCPUs (AMD EPYC).", "PBEsol search for lower electronic states in the DFT code, 8 runs (71 to 73 atoms): 354 to 685 s each on 16 vCPUs (AMD EPYC, Intel Xeon).", "RPBE stresses of the perfect crystal, for its volume, in the DFT code (12 atoms): 91 s on 8 vCPUs (AMD EPYC).", "RPBE search for lower electronic states in the DFT code, 8 runs (71 to 73 atoms): 439 to 2,425 s each on 16 vCPUs (AMD EPYC, Intel Xeon).", "r²SCAN residual resistivity in the DFT code, 22 runs (71 to 193 atoms): 175 to 922 s each on 16 vCPUs (AMD EPYC, Intel Xeon).", "PBEsol residual resistivity in the DFT code, 8 runs (191 to 193 atoms): 347 to 843 s each on 16 vCPUs (AMD EPYC, Intel Xeon).", "RPBE residual resistivity in the DFT code, 8 runs (191 to 193 atoms): 355 to 769 s each on 16 vCPUs (AMD EPYC, Intel Xeon).", "LAK stresses of the perfect crystal, for its volume, in the DFT code (12 atoms): 105 s on 8 vCPUs (AMD EPYC).", "LAK residual resistivity in the DFT code, 8 runs (191 to 193 atoms): 449 to 1,166 s each on 16 vCPUs (AMD EPYC, Intel Xeon).", "r²SCAN single point on the perfect supercell in the DFT code, 2 runs (72 to 192 atoms): 28 to 75 s each on 16 vCPUs (AMD EPYC).", "PBEsol single point on the perfect supercell in the DFT code (192 atoms): 55 s on 16 vCPUs (AMD EPYC).", "RPBE single point on the perfect supercell in the DFT code (192 atoms): 49 s on 16 vCPUs (AMD EPYC).", "r²SCAN stresses of the perfect crystal, for its volume, in the DFT code (12 atoms): 103 s on 8 vCPUs (AMD EPYC).", "r²SCAN relaxation, 3 runs (193 atoms): 36 to 40 s each on one H200."]}